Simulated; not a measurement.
{"formula": "Rb2ZrTe3O12", "space_group": "R-3m", "property": "refractive index and optical absorption", "method": {"name": "r²SCAN by independent particles, moved to HSE06's gap, without excitons, local fields, phonons or spin–orbit coupling", "program": "dft", "known_error": "In our tests on 54 crystals with direct gaps over 1.2 eV, it missed the refractive index measured below the gap by 3% on average, while Abbe numbers were about a quarter too high, and absorption near the edge was often only half the measured."}, "notes": ["If p, d or f levels of Te form a band edge, spin–orbit coupling mixes them, which can brighten a weak or forbidden transition, though not one that parity forbids, and can shrink the spread between polarisations.", "The onsets share the error of HSE06's gap. In our tests on 150 semiconductors to which it gave 1 to 4 eV, HSE06 missed the measured gap by 0.3 eV on average, and was up to about 1 eV too narrow in ionic ones.", "The remaining notes are on the crystal's structure and ground state.", "The gap in r²SCAN is typically 20 to 30% too narrow, by our tests."], "values": {"refractive_index_at_long_wavelengths": 1.82, "electronic_permittivity": 3.33, "refractive_index_at_589_nm": 1.86, "refractive_index_at_589_nm_by_polarisation": {"across c": 1.84, "along c": 1.89}, "birefringence_at_long_wavelengths": 0.044, "birefringence_at_589_nm": 0.05, "abbe_number": 32, "onset_of_direct_absorption_at_1_per_μm_eV": 4.32, "onset_above_band_gap_eV": 0.77, "onset_of_direct_absorption_at_10_per_μm_eV": 4.71, "direct_absorption_at_589_nm_per_μm": 0, "efficiency_of_an_ideal_solar_cell_0.5_μm_thick_by_direct_absorption_percent": 0.0}, "structure": {"cell": {"a": 7.23, "c": 18.184}, "sites": [["Rb", "6c", 0, 0, 0.3748], ["Zr", "3a", 0, 0, 0], ["Te", "9d", 0.5, 0, 0.5], ["O", "18h", 0.1315, 0.8685, 0.1877], ["O", "18h", 0.1347, 0.8653, 0.9339]], "relaxed_in": "r²SCAN", "starting_structure": "a calculated one from the Alexandria database"}, "ground_state": {"method": "r²SCAN", "program": "dft", "energy_above_hull_meV_per_atom": 0, "magnetic_order": "none"}, "notes_on_the_results": {"notes": ["Every transition is moved up by 1.03 eV, which makes the least direct gap 4.03 eV, as in HSE06. The band gap in HSE06 is 3.55 eV, and without phonons nothing is absorbed between the two.", "The transition across r²SCAN's least direct gap, at Γ, is forbidden or nearly so: its Kane energy 2|p|²/m is under 0.01 eV. The first transition at that point whose mean Kane energy is 1 eV or more lies 0.26 eV higher.", "Some polarisation reaches 1 per μm at 4.30 eV, and at 4.39 eV all of them do, a spread of 0.09 eV. By axis, it is first reached at 4.30 eV across c and 4.39 eV along c.", "Up to 11 eV, the mean ε₂, smoothed by 0.1 eV, has peaks of 2.1 at 6.5 eV, 2.6 at 7.9 eV and 4.1 at 10.4 eV."]}, "run_times": {"this_property": ["HSE06 single point with band energies (18 atoms, 50 k-points, bands at 3 k-points): 27 s on 16 vCPUs (AMD EPYC).", "r²SCAN single point with independent-particle optics (18 atoms, 4×4×4 k-mesh, 138 bands, k·p interpolation between the k-points): 70 s on 4 vCPUs (Intel Xeon).", "r²SCAN single point with independent-particle optics (18 atoms, 4×4×4 k-mesh, 1 k-point for the optics, 35 empty bands): 24 s on 4 vCPUs (Intel Xeon).", "Together these used 13 vCPU-minutes."]}}